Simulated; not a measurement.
{"formula": "Ba3V4O13", "space_group": "C2/c", "property": "core-level shift in X-ray photoemission", "of": {"line": "Ba 3d", "reference": "barium, in space group 229"}, "method": {"name": "r²SCAN without spin–orbit coupling, with a core electron taken out of one atom in a supercell of 40 atoms, and the valence electrons relaxed (ΔSCF). Our own script subtracts the reference crystal's result", "program": "VASP 6.6.1, with our DFT code and pydefect 0.10.1 for a charged supercell's images", "known_error": "In our tests on 16 lines of oxides with a gap, 11 shifts were 0.4 to 1.5 eV above the measured ones, by 1.1 on average, and the others, which were Ti's and those of the narrow-gap Bi₂O₂Se, were up to 0.8 below them."}, "notes": ["The hole leaves the supercell charged. The screening part includes a correction of +0.70 eV for its periodic images, with the electrons' permittivity of 3.2 to 3.4 that our DFT code gives in r²SCAN.", "Counted from the valence band's top, as the known error's measurements of such crystals are too, a shift tells as much of that top as of the atom's charge. Counted from the Fermi level, as most spectra are, the line would lie higher by up to that top's real distance from the conduction band. The top is r²SCAN's, whose error differs between kinds of state, so a small shift between two crystals with unlike tops may be the functional's.", "The sites of Ba are numbered as the structure lists them, and a value without a site is the mean over its atoms.", "A positive shift is a higher binding energy than the reference's. The initial-state part is from the level's depth in the ground state, and the screening part is positive where the hole is screened less well than in the reference. Satellites, vibrations and surfaces are left out.", "The level's depth is from the crystal's own cell, and the screening part from two runs of the supercell with the same settings, with the hole and without. There the hole's atom is a species of its own, and the others may have softer PAW files.", "The reference was calculated at its measured structure.", "The remaining notes are on the crystal's structure and ground state.", "In our tests on thirteen oxides of pentavalent V, the gap in r²SCAN was from 13% narrower than the measured one to 30% wider, and more often wider."], "values": {"binding_energy_from_the_valence_band_top_eV": 777.89, "binding_energy_shift_eV": -2.61, "initial_state_part_eV": -4.84, "screening_part_eV": 2.23, "binding_energy_from_the_valence_band_top_by_site_eV": {"Ba1": 777.73, "Ba2": 777.97}, "binding_energy_shift_by_site_eV": {"Ba1": -2.77, "Ba2": -2.53}, "initial_state_part_by_site_eV": {"Ba1": -4.94, "Ba2": -4.79}, "screening_part_by_site_eV": {"Ba1": 2.17, "Ba2": 2.26}, "counted_from": "the valence band's top", "reference_counted_from": "the Fermi level"}, "structure": {"cell": {"a": 15.964, "b": 8.874, "c": 10.247, "beta": 111.58}, "sites": [["Ba", "4e", 0, 0.0998, 0.25], ["Ba", "8f", 0.2029, 0.1713, 0.6899], ["V", "8f", 0.0904, 0.1931, -0.0018], ["V", "8f", 0.1108, 0.4767, 0.3647], ["O", "4e", 0, 0.4227, 0.25], ["O", "8f", 0.0198, 0.1584, 0.5459], ["O", "8f", 0.1105, 0.3937, -0.0062], ["O", "8f", 0.1298, 0.0963, 0.8914], ["O", "8f", 0.1438, 0.138, 0.1659], ["O", "8f", 0.1619, 0.3184, 0.4356], ["O", "8f", 0.1669, 0.4516, 0.7729]], "relaxed_in": "r²SCAN", "starting_structure": "a measured one from the Crystallography Open Database"}, "ground_state": {"method": "r²SCAN", "program": "our DFT code", "energy_above_hull_meV_per_atom": 2, "magnetic_order": "none"}, "run_times": {"this_property": ["Our DFT code, r²SCAN DFPT permittivity and Born charges with their ground state (40 atoms, 18 k-points): 6.0 min on 16 vCPUs (AMD EPYC).", "pydefect, image-charge correction: 3 s on 4 vCPUs (AMD EPYC).", "Its runs, timed or not, include those on its reference."]}}